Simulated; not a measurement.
{"formula": "Zr6Bi2Sb", "space_group": "P-62m", "property": "Mössbauer parameters", "of": {"nucleus": "121Sb"}, "method": {"name": "r²SCAN", "program": "dft", "known_error": "In our tests its isomer shifts missed 16 measured ones by 0.5 mm/s on average, and its quadrupole couplings missed 83 measured ones of various elements, three of them Sb's, by 10% in the median."}, "notes": ["The parameters are for atoms at rest. Velocities are for the γ ray of 37.13 keV. The coupling is eQVzz, for the ground level's tabulated quadrupole moment Q of −543 mb (Stone, IAEA, INDC(NDS)-0833, 2021).", "The isomer shift is against InSb, from the density at the nucleus by a straight line that is fitted to the measured shifts of 16 sites. In our tests that line put InSb itself at +0.47 mm/s, and not at zero. How well it ranks similar crystals hasn't been tested.", "Spin–orbit coupling is left out, which can move the gradients at and beside Bi and Sb. In our tests it moved some heavy elements' by next to nothing, and Bi's in Bi₂Se₃ by over half."], "values": {"sites": {"Sb": {"isomer_shift_mm_per_s": 2.38, "quadrupole_coupling_mm_per_s": 3.73, "Vzz_1e21_V_per_m2": -8.51, "asymmetry": 0, "Vzz_axis": "along c"}}}, "structure": {"cell": {"a": 7.818, "c": 4.013}, "sites": [["Zr", "3f", 0.2535, 0, 0], ["Zr", "3g", 0.6082, 0, 0.5], ["Bi", "2c", "1/3", "2/3", 0], ["Sb", "1b", 0, 0, 0.5]], "relaxed_in": "r²SCAN", "starting_structure": "a calculated one from the Alexandria database"}, "ground_state": {"method": "r²SCAN", "program": "dft", "energy_above_hull_meV_per_atom": 33, "magnetic_order": "none"}, "notes_on_the_results": {"notes": ["By Löwdin's projections, Sb's valence shell holds 1.40 s and 3.66 p electrons, of which the p orbital along the axis of Vzz holds 1.21 electrons, and the two across it 1.23 each on average. These counts move charge from anions to cations, so they compare only between sites with like neighbours, and to about 0.03 electron. In our tests an imbalance of under 0.2 electron followed the gradient poorly. In a few test crystals an s electron was worth about −19 mm/s of shift, and a p electron +1."]}, "run_times": {"this_property": ["r²SCAN single point with electric field gradients (9 atoms, 2,420 k-points): 25 s on 16 vCPUs (AMD EPYC).", "r²SCAN single point with electric field gradients (9 atoms, 1,024 k-points): 39 s on 4 vCPUs (AMD EPYC).", "r²SCAN single point (9 atoms, 588 k-points): 37 s on 4 vCPUs (AMD EPYC).", "Together these used 12 vCPU-minutes."]}}